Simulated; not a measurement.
{"formula": "Cs3Cr2Br9", "space_group": "P6_3/mmc", "property": "Bader charges", "method": {"name": "r²SCAN+U+rVV10 (U = 1 eV on Cr), with Bader's analysis of the density", "program": "our DFT code", "known_error": "In our tests on over 100 crystals, our DFT code's and VASP's mean charges of an element differed by 0.01 e in the median, and by about 0.3 e at most, in perchlorates, where our DFT code's match a calculation with all the electrons."}, "notes": ["A Bader charge is not an oxidation state: in a salt it's usually smaller, and in an alloy it also counts how the atoms share the space.", "Our own script averages the atoms' charges, and gives any maximum of the density on a bond between two like atoms of a non-metal or metalloid to those atoms.", "The remaining notes are on the crystal's structure and ground state.", "In our tests on five chlorides and bromides, the gap in r²SCAN with a U was up to 1.5 eV too narrow.", "r²SCAN+U+rVV10 can choose the wrong magnetic order, or give one to a crystal that really has none."], "structure": {"cell": {"a": 7.481, "c": 18.653}, "sites": [["Cs", "2b", 0, 0, 0.25], ["Cs", "4f", "1/3", "2/3", 0.076], ["Cr", "4f", "1/3", "2/3", 0.6605], ["Br", "6h", 0.5124, 0.0248, 0.25], ["Br", "12k", 0.174, 0.348, 0.5895]], "relaxed_in": "r²SCAN+U+rVV10 (U = 1 eV on Cr)", "starting_structure": "a measured one from the Crystallography Open Database"}, "values": {"mean_charges_e": {"Cs": 0.85, "Cr": 1.48, "Br": -0.61}, "mean_basin_volumes_Å3": {"Cs": 36.7, "Cr": 10.2, "Br": 35.6}}, "ground_state": {"method": "r²SCAN+U+rVV10", "program": "our DFT code", "energy_above_hull_meV_per_atom": 0, "magnetic_order": "antiferromagnetic"}, "run_times": {"this_property": ["Our DFT code, r²SCAN+U+rVV10 single point with Bader charges (56 atoms, 36 k-points, spin-polarised): 5.7 min on 16 vCPUs (AMD EPYC)."]}}